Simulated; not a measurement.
{"formula": "SrFe4Ge6", "space_group": "I-42m", "property": "magnetic moments under pressure", "method": {"name": "r²SCAN, from cells of slightly less and more volume with the shape and atoms relaxed, at 0 K", "program": "dft", "known_error": "In our tests of r²SCAN on three strongly magnetic metals, the net moment's fall with pressure was within 12% of the measured one in two of them, but three times too small in YFe₂, and in 29 crystals whose d ln m/d ln V was 1 or more, another meta-GGA found no magnetic order in half, and typically differed by a factor of two in the rest."}, "notes": ["The remaining notes are on the crystal's structure and ground state.", "r²SCAN puts the magnetic metals Cr, Fe and Co too low in energy beside many of their compounds, so one that has been made can seem unstable, most of all where that element is among its competing phases.", "r²SCAN can give a metal moments that are too large, or that the real one lacks, and can choose the wrong order."], "caution": "Some of these results are doubtful; see the notes after them.", "values": {"log_moment_slope_with_log_volume": null, "hydrostatic_bulk_modulus_GPa": null}, "structure": {"cell": {"a": 6.393, "c": 8.784}, "sites": [["Sr", "2a", 0, 0, 0], ["Fe", "8i", 0.1541, 0.1541, 0.4131], ["Ge", "4c", 0, 0.5, 0], ["Ge", "8i", 0.1901, 0.1901, 0.6996]], "relaxed_in": "r²SCAN", "starting_structure": "a calculated one from the Alexandria database"}, "ground_state": {"method": "r²SCAN", "program": "dft", "energy_above_hull_meV_per_atom": 166, "magnetic_order": "antiferromagnetic"}, "notes_on_the_results": {"notes": ["Under pressure the cell's shape doesn't follow smoothly, so the numbers that follow may be far off, and don't count as results. With 2% less and more volume (steps of 0.02 in ln V), and the shape and atoms relaxed, in the same magnetic order, the pressure changes by +1.92 and −1.67 GPa, which is a bulk modulus of 89.7 GPa. Each 1% of volume changes a by 0.35% and c by 0.29%. The integral of the spin density's size, which is 0.84 μB per atom, changes by −4.65% when squeezed and by +4.69% when stretched, so d ln m/d ln V is 2.34.", "Its elastic constants didn't settle whether the structure is mechanically stable, and these results are for it with its symmetry kept.", "The remaining notes are on the crystal's structure and ground state.", "In its magnetic order, a distortion strains the crystal by up to 0.4% and shifts atoms by up to 0.04 Å, which is averaged out in the structure that is given."]}, "run_times": {"this_property": ["r²SCAN relaxation in a fixed cell, 8 runs (22 atoms, 256 k-points, spin-polarised): from 83 s (4 steps) to 6.0 min (6 steps) on 16 vCPUs, summing to 32 min."]}}